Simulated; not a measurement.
{"property": "XPS core-level shifts at a defect", "host": "wurtzite ZnO", "formula": "ZnO", "space_group": "P6_3mc", "defect": "Ag on a site of Zn next to F on a site of O", "symbol": "Ag_Zn–F_O(0)", "charge": 0, "series": ["Core-level shifts of Ag in wurtzite ZnO", "Core-level shifts of F in wurtzite ZnO", "Core-level shifts of the host's atoms around a guest on a site of Zn next to F on a site of O in wurtzite ZnO"], "method": "Every value is calculated by DFT, and not measured, in the plane-wave PAW program VASP 6.6.1. The cell has 140 sites, on a lattice from r²SCAN in our DFT code, with one mean-value k-point, a cutoff of 410 eV, a finer grid for the density than usual and the PAW files Ag, F, O and Zn. The start is the lowest state of this charge in an earlier search of many sites, shapes and spins, in r²SCAN and HSE06. Its relaxation is in the meta-GGA r²SCAN, as a closed shell. That state's bonds, charges and core levels are used to choose at most three atoms, within 5.5 Å of the defect. On that structure, r²SCAN, the screened hybrid HSE06 and the GGA PBEsol give each one's binding energy as the difference of two total energies (ΔSCF), without and with a whole core hole. Its electron leaves the cell, the valence electrons relax, and the atoms and the other core electrons are held. The hole has no spin, and there is no spin–orbit coupling. Such an energy holds a constant of the PAW file, so only its shift is given, from a reference in the same supercell. Our own code aligns each cell with the perfect one by its far atoms' core levels, and takes out the potential of a charged defect's images, as Kumagai and Oba's point charges (Phys. Rev. B 89, 195205) in the crystal's calculated static permittivity. Bader charges are from critic2, with the smooth valence density summed in the whole density's basins, so they can differ from all-electron ones. The warm-ups start from neutral atoms' density, which in a charged cell draws a harmless warning from VASP's mixer (BRMIX).", "definitions": "A positive shift is to a higher binding energy. It's that between two peaks of one sample, with one Fermi level, in the limit of few defects. A defect that moves the Fermi level also moves all the peaks together, which isn't counted. A charged defect's own potential is counted, with no screening by free carriers or by a nearby defect of the other sign. The initial-state part is from the Kohn–Sham core level in the ground state, and the screening part is the rest, which is negative where the electrons screen the hole better than at the reference. The final state is the one that an SCF with a closed shell reached, and there are no satellites, widths or intensities. Few atoms lie beside a dilute defect, so a shift doesn't show that its peak could be seen. A small v is a vacancy.", "lab_check": "This method missed its lab check, whose mark was a mean miss of 25%. On 36 shifts of a host's atom with one or two known bonds changed, r²SCAN's mean miss was 0.63 eV, or 56% of the measured shifts' mean size (59% in HSE06 and 52% in PBEsol). Of the 34 that were measured at 0.3 eV or more, it gave 33 the right sign and 1 almost no shift, but it gave the smaller shift of Si–H in silicon the wrong sign. All are lines of O, C, Si, Ge or As, so no metal's line was checked, and none was measured at a lone defect in a bulk crystal. They are of the same bond at a surface, at an interface or in a film, where its strain, screening and charge differ. Our shift was too large in 13 of the 14 where our defect was charged (mostly O–H), and too small in 15 of the 22 where it was neutral. On 6 shifts between two forms of a guest, mostly in heavily doped or implanted samples, r²SCAN's mean miss was 2.55 eV (89%), with every sign right. Most of that miss is from two shifts in SiO₂ between forms of opposite charge, which it made about 2.5 times too large.", "known_error": "In our tests in r²SCAN, a cell about twice as large moved 35 shifts at 16 charged defects by a mean 0.02 eV (1.5% of their mean size) and at most 0.08, and 12 shifts at 6 neutral ones by a mean 0.04 eV (6%) and at most 0.15, at a deep defect in silicon. A cutoff of 600 eV with harder PAW files for the light elements moved 20 shifts by a mean 0.01 eV (0.7%). Like atoms' core levels in the perfect cells differ by up to 0.04 eV, and mostly by under 0.01, so a shift of under 0.1 eV means little. Searching 61 defects again, with three times the random moves, found a lower state at 7 of their 183 stable charges (4%).", "lines": [{"line": "Ag 3d", "atom": "Ag1", "which": "the defect's own Ag", "neighbours_in_r²SCAN": "3 O at 2.23 Å and 1 F at 2.55 Å", "Bader_charge_in_r²SCAN_e": 0.55, "against": "the line of Ag_Zn(-1) in the same crystal", "shift_eV": {"r²SCAN": 0.82, "HSE06": 0.85, "PBEsol": 0.77}, "agreement_between_methods": "The three methods agree on the sign. They span 0.08 eV, or 10% of their mean size.", "parts_in_r²SCAN_eV": {"initial_state": 0.8, "screening": 0.02}, "alignment_and_images_included_in_r²SCAN_eV": 0.36, "reference_sites_in_r²SCAN": [{"neighbours": "4 O at 2.28 to 2.30 Å", "Bader_charge_e": 0.54}]}, {"line": "F 1s", "atom": "F2", "which": "the defect's own F", "neighbours_in_r²SCAN": "3 Zn at 2.07 to 2.09 Å and 1 Ag at 2.55 Å", "Bader_charge_in_r²SCAN_e": -0.8, "against": "the line of F_O(+1) in the same crystal", "shift_eV": {"r²SCAN": -0.64, "HSE06": -0.66, "PBEsol": -0.61}, "agreement_between_methods": "The three methods agree on the sign. They span 0.05 eV, or 8% of their mean size.", "parts_in_r²SCAN_eV": {"initial_state": -0.69, "screening": 0.05}, "alignment_and_images_included_in_r²SCAN_eV": -0.29, "reference_sites_in_r²SCAN": [{"neighbours": "4 Zn at 2.16 to 2.20 Å", "Bader_charge_e": -0.8}]}, {"line": "O 1s", "atom": "O7", "which": "the O whose bonds the defect changes most, or one of several such, which is on or near a site of its own, 2.2 Å from the nearest part of the defect", "neighbours_in_r²SCAN": "3 Zn at 1.91 to 1.93 Å and 1 Ag at 2.23 Å", "Bader_charge_in_r²SCAN_e": -1.23, "against": "the line of O in the perfect crystal", "shift_eV": {"r²SCAN": -0.61, "HSE06": -0.62, "PBEsol": -0.55}, "agreement_between_methods": "The three methods agree on the sign. They span 0.07 eV, or 12% of their mean size.", "parts_in_r²SCAN_eV": {"initial_state": -0.5, "screening": -0.11}, "alignment_and_images_included_in_r²SCAN_eV": 0.08, "reference_sites_in_r²SCAN": [{"neighbours": "4 Zn at 1.97 to 1.98 Å", "Bader_charge_e": -1.27}]}], "structure_in_r²SCAN": {"shape": "One Ag lies on a 4-fold site of Zn, with 3 O at 2.23 Å and 1 F at 2.55 Å. One F lies 0.35 Å from a 4-fold site of O, with 3 Zn at 2.07 to 2.09 Å and 1 Ag at 2.55 Å. Those two atoms are 2.55 Å apart.", "largest_force_eV_per_Å": 0.02, "triplet_above_the_closed_shell_at_this_structure_and_k_point_eV": 1.83, "nearest_and_most_shifted_atoms": {"columns": "atom, x, y and z (Å from the defect's middle), Bader charge (e), and initial-state shift (eV; Ag 3d, F 1s, O 1s and Zn 2p) from its own site in the perfect crystal, or for one of the defect's own atoms from its reference", "rows": ["Ag1 -1.032 0.600 0.444 +0.55 +0.80", "F2 1.032 -0.600 -0.443 -0.80 -0.69", "Zn3 2.518 0.588 0.363 +1.29 +0.46", "Zn4 0.758 -2.485 0.360 +1.29 +0.47", "Zn5 0.748 -0.436 -2.505 +1.29 +0.46", "O6 -0.846 0.493 2.660 -1.24 -0.42", "O7 -2.698 -0.592 -0.435 -1.23 -0.50", "O8 -0.841 2.643 -0.430 -1.23 -0.50", "O9 4.012 -0.439 -0.319 -1.27 +0.13", "O10 2.394 -3.262 -0.329 -1.27 +0.14", "O11 2.382 0.513 -2.931 -1.27 +0.17", "O12 0.750 -2.323 -2.936 -1.27 +0.17", "Zn13 -4.111 0.494 0.308 +1.27 -0.16", "Zn14 -2.485 3.331 0.313 +1.27 -0.15", "Zn15 -2.505 -0.458 2.959 +1.27 -0.13", "Zn16 -0.853 2.404 2.963 +1.27 -0.12", "O17 0.761 -2.306 2.286 -1.27 +0.21", "O18 -0.876 0.510 -2.933 -1.27 +0.20"]}, "references": {"Ag_Zn(-1)": "One Ag lies on a 4-fold site of Zn, with 4 O at 2.28 to 2.30 Å.", "F_O(+1)": "One F lies on a 4-fold site of O, with 4 Zn at 2.16 to 2.20 Å."}, "primitive_cell_Å": ["3.2354 0.0000 0.0000", "-1.6177 2.8020 0.0000", "0.0000 0.0000 5.2115"], "supercell_matrix": [[2, 4, -1], [1, -3, -1], [-4, -3, -1]], "nearest_image_Å": 12.4}, "run_times": ["r²SCAN relaxation in VASP, with core levels and a triplet's single point, 3 runs (140 atoms): 726 to 1,590 s each on 16 vCPUs (AMD EPYC, Intel Xeon).", "r²SCAN relaxation of the perfect cell in VASP, with core levels (140 atoms): 606 s on 16 vCPUs (AMD EPYC).", "r²SCAN single point in VASP, and its Bader charges in critic2, 4 runs (140 atoms): 334 to 525 s each on 16 vCPUs (AMD EPYC).", "r²SCAN single points without a core hole and with each, in VASP, from a semilocal warm-up, 4 runs (140 atoms): 548 to 1,538 s each on 16 vCPUs (AMD EPYC, Intel Xeon).", "HSE06 single point without a core hole, in VASP, from a semilocal warm-up, 4 runs (140 atoms): 999 to 1,355 s each on 16 vCPUs (AMD EPYC, Intel Xeon).", "HSE06 single point with a core hole, in VASP, from a semilocal warm-up, 6 runs (140 atoms): 1,111 to 2,074 s each on 16 vCPUs (AMD EPYC, Intel Xeon).", "PBEsol single points without a core hole and with each, in VASP, from a semilocal warm-up, 4 runs (140 atoms): 322 to 903 s each on 16 vCPUs (AMD EPYC).", "PBEsol single point without a core hole, in VASP, from a semilocal warm-up (140 atoms): 241 s on 16 vCPUs (AMD EPYC)."]}